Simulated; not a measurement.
{"material": "amorphous Al₀.₅Ti₀.₅O₁.₅N₀.₁₇ on GaN", "family": "amorphous insulators on GaN and silicon carbide", "design": {"channel": "GaN", "host": "Al", "guest": "Ti", "share": 0.5, "nitrogen": 0.1}, "what": "one cell of amorphous Al₀.₅Ti₀.₅O₁.₅N₀.₁₇", "formula": "Al21Ti21N7O63", "method": "Quenched from the melt with the learned potential PET-MAD, which also gave the vibrations, and relaxed with its cell in r²SCAN (our DFT code). The gap with vibrations is from one snapshot, so its difference from the gap at rest is noisy. A gap is at Γ. It passes over one filled level for every 20 anions, and up to as many empty ones that are spread over fewer than ten atoms. The optical permittivity is from r²SCAN in VASP.", "check_against_measurements": {"summary": "Barriers for holes were compared with 18 photoemission values from three groups, mostly of simple oxides on GaN. A change of insulator within one group's values was 0.63 eV off, against 1.03 eV for predicting no change, but among the metal oxides alone it was hardly better than predicting no change. Barriers for electrons failed the same check (1.6 eV off, no better than no change), and oxynitrides, the interface's own dipole and the other properties are unchecked.", "properties": {"barrier for holes": {"bar": "missed, with an error in a change of 0.63 eV, where 0.5 was allowed and predicting no change gives 1.03", "least_change_taken_as_resolved": "0.65 eV"}}, "failed": {"barrier for electrons": "an error in a change of 1.63 eV, against a bar of 0.50 and 1.60 for predicting no change"}}, "known_limit": "Against 12 measured cases on GaN and SiC, ten of this method's conduction edges were within about 0.8 eV, as often high as low. MgO's was about 3 eV too low, and that of an oxide of Al and Ti 1.5 eV too high. So a change in the barrier for electrons between insulators was no better than predicting none.", "caveats": ["By our own rule, a cell is partly crystallised if its cations' strongest Bragg peak is over half a perfect crystal's. Glassy ones have 0.15 to 0.4 of it, and some lie between.", "The hybrid's gaps of these glasses can miss those of real films by about 2 eV either way. Silica's is 9.9 eV against a measured 8.9 (Afanas'ev and Stesmans, 2000), and MgO's barriers on GaN are 2.3 eV for holes and 0.1 for electrons, against a measured 1.2 and 2.8 (Supardan and colleagues, 2019)."], "quench_ps": 14.1, "partly_crystallised": false, "density_g_cm3": 3.265, "optical_permittivity_zz": 3.784, "gap_ev": {"r2scan": 2.647, "hse06": 3.824, "dielectric_dependent_pbe0": 4.729, "dielectric_dependent_pbe0_with_vibrations": 4.84}, "cations": {"Al": {"anions_around": 4.476, "median_bond_angstrom": 1.813}, "Ti": {"anions_around": 5.381, "median_bond_angstrom": 1.955}}, "largest_force_left_ev_angstrom": 0.056, "structure_from_learned_potential": {"lattice_angstrom": [[11.091, 0.0, 0.0], [0.0, 11.091, 0.0], [0.0, 0.0, 11.091]], "sites_fractional": [["O", 0.2559, 0.8599, 0.8921], ["Al", 0.719, 0.3658, 0.2556], ["Al", 0.7394, 0.4241, 0.5449], ["Al", 0.1483, 0.8987, 0.6061], ["Ti", 0.8896, 0.8767, 0.8224], ["O", 0.208, 0.0226, 0.6889], ["O", 0.5873, 0.3666, 0.5957], ["O", 0.4351, 0.1901, 0.6657], ["Ti", 0.2119, 0.4057, 0.7741], ["N", 0.3573, 0.0672, 0.8896], ["O", 0.2188, 0.6391, 0.0604], ["Ti", 0.8062, 0.729, 0.56], ["Al", 0.4972, 0.0375, 0.277], ["O", 0.2222, 0.2411, 0.0471], ["O", 0.8128, 0.424, 0.139], ["O", 0.187, 0.2396, 0.7918], ["O", 0.502, 0.648, 0.4054], ["O", 0.6563, 0.5786, 0.2047], ["O", 0.3842, 0.5713, 0.5864], ["Al", 0.4921, 0.1533, 0.8144], ["Ti", 0.3471, 0.5822, 0.38], ["Ti", 0.7483, 0.5839, 0.8117], ["Al", 0.7964, 0.0932, 0.2109], ["Al", 0.3591, 0.1692, 0.0206], ["O", 0.8885, 0.4391, 0.45], ["O", 0.752, 0.7438, 0.3935], ["Ti", 0.0389, 0.5006, 0.5178], ["O", 0.7241, 0.6779, 0.9536], ["O", 0.7357, 0.802, 0.1531], ["Al", 0.5912, 0.2036, 0.0839], ["O", 0.8727, 0.701, 0.7513], ["Ti", 0.9457, 0.4245, 0.7967], ["O", 0.961, 0.1123, 0.4943], ["O", 0.8201, 0.4517, 0.6933], ["O", 0.5616, 0.9053, 0.3305], ["O", 0.0034, 0.2597, 0.0746], ["Ti", 0.579, 0.9157, 0.6566], ["N", 0.5751, 0.9994, 0.8043], ["Ti", 0.0496, 0.6861, 0.7099], ["O", 0.7144, 0.5876, 0.5453], ["Ti", 0.8581, 0.3124, 0.0114], ["O", 0.516, 0.8352, 0.9855], ["Al", 0.0286, 0.9665, 0.0621], ["Ti", 0.427, 0.4114, 0.6087], ["O", 0.5948, 0.5569, 0.7801], ["O", 0.7901, 0.996, 0.3454], ["O", 0.0681, 0.2122, 0.3177], ["N", 0.4353, 0.8432, 0.695], ["Ti", 0.2177, 0.3243, 0.4364], ["Al", 0.1333, 0.2848, 0.1797], ["O", 0.6502, 0.0509, 0.5635], ["O", 0.9163, 0.0331, 0.1401], ["O", 0.6724, 0.4347, 0.3901], ["O", 0.1119, 0.4443, 0.174], ["O", 0.2702, 0.2895, 0.2794], ["Al", 0.2709, 0.173, 0.6536], ["Ti", 0.7336, 0.0853, 0.8558], ["O", 0.7751, 0.2509, 0.5326], ["O", 0.8163, 0.2392, 0.2883], ["O", 0.7539, 0.9215, 0.9229], ["O", 0.0947, 0.0648, 0.9441], ["O", 0.3409, 0.9777, 0.291], ["N", 0.5736, 0.3388, 0.1835], ["O", 0.8576, 0.0345, 0.7615], ["Ti", 0.4438, 0.2881, 0.2921], ["O", 0.4956, 0.2342, 0.9562], ["O", 0.9501, 0.6309, 0.1083], ["Al", 0.6701, 0.8207, 0.0137], ["Ti", 0.4356, 0.9065, 0.8648], ["Al", 0.3516, 0.7047, 0.6721], ["N", 0.0799, 0.4983, 0.688], ["O", 0.1826, 0.5013, 0.4317], ["O", 0.2743, 0.7181, 0.3365], ["O", 0.265, 0.3433, 0.615], ["O", 0.3436, 0.6449, 0.8244], ["O", 0.133, 0.9067, 0.1683], ["Al", 0.2086, 0.0057, 0.8519], ["Ti", 0.6499, 0.6062, 0.3793], ["Al", 0.6215, 0.2066, 0.605], ["Ti", 0.8131, 0.0297, 0.506], ["O", 0.3919, 0.3789, 0.4427], ["O", 0.3821, 0.4204, 0.7852], ["O", 0.6903, 0.7962, 0.6625], ["O", 0.2024, 0.7466, 0.6278], ["N", 0.8496, 0.4865, 0.9235], ["O", 0.1161, 0.4251, 0.9142], ["O", 0.5056, 0.1702, 0.3785], ["O", 0.0299, 0.8608, 0.7072], ["O", 0.0936, 0.6615, 0.8624], ["O", 0.6395, 0.0786, 0.1788], ["Al", 0.1034, 0.093, 0.4231], ["Al", 0.5237, 0.4967, 0.1493], ["Al", 0.4608, 0.5392, 0.8623], ["Ti", 0.9152, 0.2722, 0.4302], ["O", 0.6497, 0.2044, 0.7637], ["O", 0.138, 0.9365, 0.4466], ["O", 0.4897, 0.5341, 0.0087], ["O", 0.4322, 0.1509, 0.1608], ["N", 0.7452, 0.1932, 0.0012], ["O", 0.3995, 0.5037, 0.2489], ["Al", 0.0953, 0.2293, 0.9382], ["Al", 0.7046, 0.8638, 0.2939], ["O", 0.9795, 0.8635, 0.9484], ["O", 0.2269, 0.1602, 0.4968], ["Al", 0.2334, 0.7104, 0.9223], ["Ti", 0.091, 0.544, 0.0554], ["Ti", 0.2249, 0.8756, 0.2973], ["Ti", 0.7997, 0.5914, 0.0845], ["O", 0.9682, 0.6552, 0.5445], ["O", 0.8653, 0.8887, 0.5431], ["O", 0.0589, 0.3274, 0.5134], ["O", 0.9476, 0.2722, 0.8545]]}, "structure_after_r2scan": {"lattice_angstrom": [[11.091, 0.102, 0.113], [0.102, 11.189, -0.138], [0.113, -0.138, 10.98]], "sites_fractional": [["O", 0.2571, 0.8619, 0.8969], ["Al", 0.7151, 0.3665, 0.2574], ["Al", 0.7396, 0.4261, 0.5442], ["Al", 0.1508, 0.8972, 0.603], ["Ti", 0.8898, 0.8741, 0.8194], ["O", 0.2097, 0.0207, 0.6875], ["O", 0.5889, 0.3655, 0.6004], ["O", 0.4348, 0.1884, 0.6672], ["Ti", 0.2094, 0.4061, 0.777], ["N", 0.3579, 0.0657, 0.8886], ["O", 0.2145, 0.6412, 0.0646], ["Ti", 0.8128, 0.7296, 0.5587], ["Al", 0.4982, 0.0305, 0.2677], ["O", 0.2183, 0.241, 0.0474], ["O", 0.8046, 0.43, 0.1406], ["O", 0.1869, 0.241, 0.793], ["O", 0.4965, 0.6526, 0.4158], ["O", 0.646, 0.5825, 0.2103], ["O", 0.3833, 0.5688, 0.592], ["Al", 0.4929, 0.1517, 0.8134], ["Ti", 0.342, 0.5885, 0.3868], ["Ti", 0.7472, 0.5851, 0.8052], ["Al", 0.7918, 0.0933, 0.2056], ["Al", 0.3566, 0.1692, 0.0203], ["O", 0.8878, 0.4347, 0.4458], ["O", 0.7504, 0.7424, 0.3939], ["Ti", 0.0357, 0.4967, 0.5173], ["O", 0.7201, 0.6799, 0.949], ["O", 0.7439, 0.7884, 0.1482], ["Al", 0.5882, 0.2057, 0.0827], ["O", 0.879, 0.6975, 0.751], ["Ti", 0.9436, 0.4242, 0.7969], ["O", 0.9604, 0.1126, 0.4919], ["O", 0.8211, 0.45, 0.6901], ["O", 0.565, 0.9003, 0.3172], ["O", 0.9992, 0.265, 0.0757], ["Ti", 0.5855, 0.9175, 0.6596], ["N", 0.5775, 0.0001, 0.8073], ["Ti", 0.0558, 0.6846, 0.7072], ["O", 0.7178, 0.5915, 0.55], ["Ti", 0.8547, 0.3186, 0.0126], ["O", 0.5182, 0.8444, 0.9944], ["Al", 0.0286, 0.9659, 0.0571], ["Ti", 0.4282, 0.4114, 0.6117], ["O", 0.5938, 0.557, 0.7769], ["O", 0.7899, 0.9927, 0.3362], ["O", 0.0619, 0.201, 0.31], ["N", 0.4444, 0.8422, 0.697], ["Ti", 0.2233, 0.3274, 0.4427], ["Al", 0.1284, 0.2851, 0.1818], ["O", 0.655, 0.051, 0.5624], ["O", 0.91, 0.0331, 0.1282], ["O", 0.6704, 0.4396, 0.3935], ["O", 0.1081, 0.4445, 0.1816], ["O", 0.2661, 0.2905, 0.2827], ["Al", 0.2721, 0.1707, 0.6539], ["Ti", 0.7355, 0.0849, 0.8594], ["O", 0.7758, 0.2531, 0.53], ["O", 0.8109, 0.2385, 0.2844], ["O", 0.7552, 0.9249, 0.9266], ["O", 0.094, 0.0651, 0.9424], ["O", 0.3429, 0.9717, 0.2827], ["N", 0.5683, 0.3388, 0.1896], ["O", 0.8598, 0.0323, 0.7631], ["Ti", 0.4418, 0.2776, 0.2948], ["O", 0.492, 0.2337, 0.9568], ["O", 0.9457, 0.6271, 0.1085], ["Al", 0.6727, 0.823, 0.0131], ["Ti", 0.4379, 0.9066, 0.8699], ["Al", 0.3579, 0.7065, 0.6771], ["N", 0.0776, 0.496, 0.6879], ["O", 0.1855, 0.5005, 0.4379], ["O", 0.267, 0.7218, 0.3412], ["O", 0.267, 0.3423, 0.6184], ["O", 0.3538, 0.6544, 0.8322], ["O", 0.1304, 0.9081, 0.1651], ["Al", 0.2111, 0.0041, 0.8506], ["Ti", 0.645, 0.6094, 0.3848], ["Al", 0.63, 0.2076, 0.6068], ["Ti", 0.8159, 0.0274, 0.498], ["O", 0.397, 0.3754, 0.4444], ["O", 0.3779, 0.4253, 0.7904], ["O", 0.7044, 0.804, 0.6719], ["O", 0.2104, 0.7486, 0.6285], ["N", 0.8431, 0.4891, 0.9223], ["O", 0.1104, 0.4279, 0.918], ["O", 0.5042, 0.1602, 0.3758], ["O", 0.0285, 0.8581, 0.7], ["O", 0.1032, 0.6624, 0.8574], ["O", 0.6372, 0.0769, 0.1693], ["Al", 0.1058, 0.0939, 0.4219], ["Al", 0.5182, 0.497, 0.1559], ["Al", 0.4622, 0.5405, 0.8656], ["Ti", 0.9168, 0.2691, 0.4231], ["O", 0.6506, 0.2014, 0.7657], ["O", 0.141, 0.9391, 0.4445], ["O", 0.4942, 0.5265, 0.0109], ["O", 0.4292, 0.1488, 0.1596], ["N", 0.7439, 0.2008, 0.0015], ["O", 0.3898, 0.5131, 0.2513], ["Al", 0.0919, 0.228, 0.9384], ["Al", 0.7104, 0.8574, 0.2902], ["O", 0.9818, 0.8602, 0.9439], ["O", 0.2273, 0.1611, 0.4962], ["Al", 0.2337, 0.7139, 0.9281], ["Ti", 0.0903, 0.5426, 0.0623], ["Ti", 0.2247, 0.875, 0.2918], ["Ti", 0.793, 0.5985, 0.0855], ["O", 0.9722, 0.6541, 0.5395], ["O", 0.8694, 0.8873, 0.5314], ["O", 0.0601, 0.326, 0.5076], ["O", 0.9478, 0.274, 0.8545]]}, "run_times": ["r²SCAN and HSE06 on the channel's crystal in our DFT code (4 atoms): 11 s on 16 vCPUs (Intel Xeon).", "melt, quench and vibrations of the glass with PET-MAD, 6 runs (112 atoms): 2,227 to 2,305 s each on 4 vCPUs (AMD EPYC).", "r²SCAN relaxation of the glass in our DFT code, 6 runs (112 atoms): 220 to 938 s each on 16 vCPUs (AMD EPYC).", "levels of the glass in our DFT code, once with HSE06 and twice with dielectric-dependent PBE0, 6 runs (112 atoms): 280 to 652 s each on 16 vCPUs (AMD EPYC).", "melt and quench of the insulator on the channel with PET-MAD, 10 runs (294 atoms): 1,378 to 2,989 s each on 16 vCPUs (AMD EPYC).", "r²SCAN relaxation of the stack in our DFT code, 10 runs (384 atoms): 382 to 1,257 s each on 16 vCPUs (AMD EPYC, Intel Xeon)."]}